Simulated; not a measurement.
{"formula": "(NH4)2NaCrF6", "space_group": "Fm-3m", "property": "orbital make-up of the electronic states", "method": {"name": "r²SCAN+U (U = 1 eV on Cr), with Löwdin's projections of the states", "program": "our DFT code", "known_error": "In our tests on eleven compounds of Cr to Ni, VASP's U, which acts on other orbitals than our DFT code's, gave the d states 1 to 9 points more of the valence edge, in one made the lowest empty state another band's, and moved the d states' centre up by up to 0.4 eV and the anion's p down by up to 0.6 in the five where those were compared, while another choice of orbitals often changes a share by 10 to 60% of itself."}, "notes": ["Our DFT code projects the states on free atoms' orbitals, made orthogonal by Löwdin's method, and our own script averages over energy, so counts and shares are approximate.", "A shell's centre is the mean energy of the middle 80% of its filled states, over all its element's atoms, and its marks are the means around their 10% and 90% points. Its count includes its share of the bonds, so a formally empty shell has one too.", "What a shell has below the lowest energy that is counted, as in the 2s bands of N, O and F, is left out, so its count can be short.", "Energies are from the valence-band top, and states are counted down to −12 eV. A shell may have gaps between its marks, so its centre is a mean and needn't be a level. Weight in a distant band can pull a mark far out, and the centre too.", "The U lowers the filled states of the shell that it acts on and raises the empty ones, so these figures depend on its size.", "The shares of the highest filled and the lowest empty state are means over any states that are degenerate with them. Those within 0.3 eV can differ, since a flatter band nearby can outweigh that state.", "The rest of the states lies in shells that aren't named, such as most elements' outer s, or in no orbital, as between the atoms. Most metals' empty p shells aren't projected on, so their neighbours' counts and shares take in part of that weight.", "The remaining notes are on the crystal's structure and ground state.", "In our tests on five chlorides and bromides, the gap in r²SCAN with a U was up to 1.5 eV too narrow. We have tested no fluoride, whose gap may be several eV too narrow.", "r²SCAN+U can choose the wrong magnetic order, or give one to a crystal that really has none."], "caution": "The crystal's structure or ground state is in some doubt; see the notes after the results.", "values": {"filled_shells": {"Cr 3d": {"electrons_per_atom": 3.9, "centre_eV": -2.03, "lower_mark_eV": -4.6, "upper_mark_eV": 0.0}, "N 2p": {"electrons_per_atom": 4.2, "centre_eV": -7.83, "lower_mark_eV": -8.0, "upper_mark_eV": -6.5}, "H 1s": {"electrons_per_atom": 0.4, "centre_eV": -7.84, "lower_mark_eV": -8.0, "upper_mark_eV": -7.5}, "F 2p": {"electrons_per_atom": 5.7, "centre_eV": -3.35, "lower_mark_eV": -4.6, "upper_mark_eV": -2.4}}, "shares_within_0.3_eV_of_the_valence_band_top_percent": {"Cr 3d": 69, "F 2p": 28, "H 1s": 1, "the rest": 3}, "shares_within_0.3_eV_of_the_conduction_band_bottom_percent": {"Cr 3d": 73, "F 2p": 20, "the rest": 7}, "shares_of_the_highest_filled_state_percent": {"Cr 3d": 68, "F 2p": 29, "the rest": 2}, "shares_of_the_lowest_empty_state_percent": {"Cr 3d": 74, "F 2p": 16, "the rest": 10}, "other_spins_edge_below_the_valence_band_top_eV": 2.23, "other_spins_edge_above_the_conduction_band_bottom_eV": 0.81, "top_and_bottom_have_opposite_spins": false}, "structure": {"cell": {"a": 8.476}, "sites": [["Na", "4a", 0, 0, 0], ["Cr", "4b", 0.5, 0.5, 0.5], ["N", "8c", 0.25, 0.25, 0.25], ["H", "32f", 0.3195, 0.3195, 0.3195], ["F", "24e", 0.2744, 0, 0]], "relaxed_in": "r²SCAN+U (U = 1 eV on Cr)", "starting_structure": "a calculated one from the Materials Project"}, "ground_state": {"method": "r²SCAN+U", "program": "our DFT code", "energy_above_hull_meV_per_atom": 0, "magnetic_order": "ferromagnetic", "kind_of_order_is_decided_in_this_method": false}, "notes_on_the_results": {"notes": ["The remaining notes are on the crystal's structure and ground state.", "The magnetic order is undecided, since the lowest states are too close to rank with confidence.", "The gap depends on the order: in r²SCAN+U and on the same k-points, another state, with opposed spins and no net moment, has a gap that is 0.07 eV wider."]}, "run_times": {"this_property": ["Our DFT code, r²SCAN+U single point with density of states (18 atoms, 5×5×5 k-mesh, 12×12×12 k-mesh for the density of states, spin-polarised): 12 s on 16 vCPUs (AMD EPYC)."]}}